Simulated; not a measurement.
{"formula": "V5W2Al", "space_group": "I4/mmm", "property": "relaxed structure and formation energy", "method": {"name": "r²SCAN", "program": "dft", "known_error": "On alloys and other crystals with few anions or none in our tests, it missed measured formation enthalpies by 0.05 eV per atom and volumes by 1.5% on average. Its competing phases and elements may have used any of our builds. Put on one zero, their energies agreed within 0.13 meV per atom in nine of ten, but about one magnetic run in fifty ended in another state."}, "notes": ["A learned potential took the relaxation's first steps, and DFT finished it. No distortion of lower symmetry was looked for, except any that an order of spins or orbitals brings, so the crystal may be unstable against one.", "The values with spin–orbit coupling rest on a further run, with no atom moved. All the others leave it out.", "The hull is built from a list of measured and predicted phases of these elements, in the same method. Most of those were relaxed by a learned potential and then loosely by DFT, which in a few left the potential's cell as it was.", "In our tests the cohesive energies of 22 transition metals missed by 0.4 eV per atom on average, and a compound carries its elements' errors in proportion.", "The states at the Fermi level are averaged over about 0.1 eV.", "A label such as V1 counts that element's sites, in the structure's order.", "The formation energy is relative to bcc V, bcc W and fcc Al.", "Our list of phases has no other structure of this formula, so none was compared."], "values": {"formation_energy_eV_per_atom": -0.139, "energy_above_hull_meV_per_atom": 42, "cohesive_energy_eV_per_atom": 5.5, "band_gap_eV": 0.0, "states_at_fermi_level_per_eV_per_atom": 0.68, "unenhanced_sommerfeld_coefficient_mJ_per_K2_per_mol_of_atoms": 1.61, "density_g_per_cm3": 9.58, "volume_Å3_per_atom": 14.06, "magnetic_order": "none", "formation_energy_with_spin_orbit_eV_per_atom": -0.134, "band_gap_with_spin_orbit_eV": 0.0, "states_at_fermi_level_with_spin_orbit_per_eV_per_atom": 0.66, "dimensions_of_bonding": 3, "is_polar": false, "nearest_neighbours_Å": {"V–Al": 2.63, "V–V": 2.63, "V–W": 2.63}, "neighbours": {"V1": "8 V at 2.63 Å, 4 W at 3.04 Å and 2 Al at 3.05 Å", "V2": "8 V (2 at 2.63, 4 at 3.04 and 2 at 3.05 Å), 4 W at 2.63 Å and 2 Al at 2.63 Å", "W": "10 V (8 at 2.63 and 2 at 3.04 Å), 2 Al at 3.04 Å and 2 W at 3.05 Å", "Al": "10 V (8 at 2.63 and 2 at 3.05 Å) and 4 W at 3.04 Å"}, "lowest_mixture_of_other_formulas": [{"formula": "V3Al", "space_group": "Fm-3m", "share_of_atoms": 0.5, "formation_energy_eV_per_atom": -0.278, "structure_is_from": "our own calculations"}, {"formula": "VW", "space_group": "Imma", "share_of_atoms": 0.5, "formation_energy_eV_per_atom": -0.083, "structure_is_from": "OQMD"}], "energy_above_that_mixture_meV_per_atom": 42}, "structure": {"cell": {"a": 6.07, "c": 6.108}, "sites": [["V", "2a", 0, 0, 0], ["V", "8f", 0.25, 0.25, 0.25], ["W", "4c", 0, 0.5, 0], ["Al", "2b", 0, 0, 0.5]], "relaxed_in": "r²SCAN", "before_relaxation": {"source": "a calculated one from the Alexandria database", "space_group": "I4/mmm", "cell": {"a": 6.116, "c": 6.122}, "sites": [["V", "2a", 0, 0, 0], ["V", "8f", 0.25, 0.25, 0.25], ["W", "4c", 0, 0.5, 0], ["Al", "2b", 0, 0, 0.5]]}}, "notes_on_the_results": {"notes": ["The relaxed crystal is itself among the listed phases, one from Alexandria.", "No lower state came from starting with parallel or opposed spins."]}, "run_times": {"relaxation_and_ground_state": ["The learned potential PET-OMat, first guess at the structure, which DFT may not use (8 atoms): 13 s on 4 vCPUs (AMD EPYC).", "r²SCAN single point, 13 runs: from 7 s (8 atoms, 768 k-points) to 41 s (16 atoms, 128 k-points, spin-polarised, light settings) on 4 vCPUs (AMD EPYC), summing to 4.2 min.", "r²SCAN single point (16 atoms, 128 k-points, spin-polarised, light settings): 18 s on 16 vCPUs (AMD EPYC).", "r²SCAN relaxation (8 atoms, 7×7×7 k-mesh, 4 steps): 10 s on 4 vCPUs (AMD EPYC).", "r²SCAN relaxation (8 atoms, 768 k-points, 4 steps): 8 s on 16 vCPUs (AMD EPYC).", "r²SCAN single point with band energies (8 atoms, 8×8×8 k-mesh, bands at 197 k-points): 21 s on 4 vCPUs (AMD EPYC).", "r²SCAN single point with density of states (8 atoms, 6×6×6 k-mesh, 12×12×12 k-mesh for the density of states): 15 s on 4 vCPUs (AMD EPYC).", "r²SCAN+SOC single point with density of states (8 atoms, 6×6×6 k-mesh, 12×12×12 k-mesh for the density of states): 15 s on 16 vCPUs (AMD EPYC).", "Together these used 32 vCPU-minutes."]}}